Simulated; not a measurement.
{"film": "amorphous In–Ga oxide (In:Ga = 1:2)", "defect": "one added H", "method": "Plane-wave PAW DFT in VASP 6.6.1, with the potentials In_d, Ga_d_GW, Zn, O and H, at 450 eV, in a periodic amorphous cell of about 72 metal atoms, made self-consistent at the one k-point (¼, ¼, ¼). Each run begins with a rough one in PBEsol, which in a charged cell gives a BRMIX warning, as it starts from neutral atoms. Every run is a single point at a structure that r²SCAN relaxed in our DFT code, in a cell that a learned potential had quenched. A defect's structure is a minimum from a search about one site. It needn't be the lowest there, nor its charge the stable one. The cell has one defect for about 100 O, and a uniform background cancels any charge. Its O are matched to the perfect film's by the least movement, which also names any vacant site, and a distance from the defect is from the nearest of that site and its H. r²SCAN and LAK are meta-GGAs, and HSE06 is a screened hybrid. A quadrupole coupling, as NMR sees it, is C_Q = eQV_zz/h, where V_zz is the largest principal value in size of the electric field gradient at the nucleus, with the atoms at rest and no spin. η is that tensor's asymmetry, from 0 to 1, and near 1 the sign of C_Q means little. Q is 2.85783 for ²H, −25.58 for ¹⁷O, 772 for ¹¹⁵In, 107 for ⁷¹Ga and 122 for ⁶⁷Zn, in mb (Pyykkö, Mol. Phys. 116, 1328, 2018), the last good to 8%. The cores are frozen, so their polarisation is left out. The atoms described are any H, any hydroxyl's O, the nearest metal to any H on metal and, where electrons are trapped, the nearby metal or pair of metals whose spheres gain most s electrons in r²SCAN. Beside an H, those must also match the metals that hold the electrons in our DFT code. If that leaves no O or no metal, the most changed one is added, which is that within 4 Å whose 1s level the defect moves most, up or down. In, Ga and Zn count as bonded to O within 2.65, 2.35 and 2.5 Å, and to H within 2.45, 2.2 and 2.25, and H to O within 1.3.", "film's_making": "The film is modelled by 8 cubic, periodic and stoichiometric cells of 180 atoms, with no surface and no hydrogen of their own. A learned potential cooled each from a melt, at 10 K/ps from 1,900 to 700 K, at no pressure. r²SCAN relaxed the cells to zero pressure, though a cube keeps a shear stress of about 1 GPa, and aged them: it put a vacancy (neutral, and +2) or a proton at each O, or a hydride beside each metal atom, relaxed, undid that and relaxed again, and kept any form that was over 0.04 eV lower with no O–O or metal–metal bond. A wider search can still find lower ones. A sputtered or ALD film isn't made so, and its structure may differ.", "known_errors": "Against PySCF's r²SCAN with all electrons in 11 small molecules, the gradients at In, Ga and Zn were on average 10 to 12% too small with the usual potentials, and 2 to 4% with semicore ones, which free the next s and p shells. With either they were about 4% too small at O, and 3% too large at H. In four cells of amorphous InGaZnO₄, semicore potentials raised In's by 10%, Ga's by 9% and Zn's by 4%. No value here is corrected for that. In five defects' cells with the usual potentials, a cutoff of 600 eV or four k-points moved an element's in r²SCAN by under 1% on average. No larger cell was tried, and no second code has repeated a film.", "lab_check": "Against seven measured couplings of Zn, Ga and O in crystalline oxides and hydroxides, r²SCAN's median miss was 20%, which misses our bar of 15%, LAK's 20% and HSE06's 18%. r²SCAN's were 20 to 26% too small at three Ga, 43% at the one Zn, and up to 17% too large at three O. With semicore potentials, which we tried afterwards, its median miss was 18%. We found none at In or H, or in a film.", "series": "Quadrupole couplings: added H atoms in amorphous In–Ga oxide (In:Ga = 1:2)", "cell": {"name": "cell 4, site 120", "atoms_with_no_defect": "In24 Ga48 O108", "side_Å": 13.1, "film's_density_g/cm³": 5.82}, "charge": "−1", "hydrogen_is": "a hydroxyl", "atoms_within_4_Å_of_the_defect_or_described_below,_by_their_numbers_in_this_cell,_xyz_in_Å": "H 180: 0.00 0.00 0.00; O 98: -0.20 -0.64 0.71; O 103: -0.35 1.64 -1.23; O 149: 0.58 -1.55 -1.54; Ga 71: 0.94 -2.15 0.19; O 77: 1.33 2.05 1.16; In 13: -2.28 -0.96 1.23; Ga 38: -2.24 1.16 -1.36; O 163: 2.63 -1.35 0.25; O 100: -2.95 0.87 0.30; Ga 39: 0.29 3.08 -0.19; O 84: -2.04 -0.18 -2.58; Ga 52: 1.11 1.39 2.85; In 16: -1.27 -2.04 -2.41; O 134: 1.57 -0.36 3.01; O 159: -2.52 -2.31 -0.45; O 120: 3.06 1.22 -1.16; Ga 51: 1.51 -1.12 -3.05; In 17: -0.15 -1.73 3.28; Ga 49: 3.07 -0.83 1.97; O 130: -0.65 1.86 3.22; O 148: 1.15 -3.04 2.00; Ga 32: 3.07 2.26 0.42; Ga 63: -0.12 2.56 -2.90; O 101: 0.10 -3.92 -0.09", "about_this_form": ["Its H is bonded as at charge +1, and metals nearby trap the two further electrons. Except in Ga-rich films with no In, such forms nearly always lie over their site's form at +1 in HSE06, even with the Fermi level at the conduction edge."], "nuclei": [{"nucleus": "²H of atom 180", "is": "a hydroxyl's H", "neighbours_(and_how_many_O_each_metal_has)": "nearest O at 0.978 and 2.08 Å; its O has Ga at 1.96 Å (5 O), In at 2.17 Å (4 O)", "C_Q_MHz": {"r²SCAN": 0.26, "LAK": 0.259, "HSE06": 0.262}, "η": {"r²SCAN": 0.07, "LAK": 0.07, "HSE06": 0.07}}, {"nucleus": "¹⁷O of atom 98", "is": "a hydroxyl's O", "neighbours_(and_how_many_O_each_metal_has)": "Ga at 1.96 Å (5 O), In at 2.17 Å (4 O); H at 0.978 Å", "from_the_defect_Å": 0.98, "in_the_perfect_film": "Ga at 1.95 Å (5 O), In at 2.10 Å (5 O), In at 2.15 Å (5 O)", "moved_from_there_Å": 1.19, "in_the_perfect_film_in_r²SCAN": {"C_Q_MHz": 5.46, "η": 0.29}, "C_Q_MHz": {"r²SCAN": 6.08, "LAK": -6.16, "HSE06": 6.18}, "η": {"r²SCAN": 0.95, "LAK": 0.94, "HSE06": 0.93}}, {"nucleus": "¹¹⁵In of atom 17", "is": "a metal with a share of the trapped electrons", "neighbours": "O at 2.18, 2.21, 2.25 and 2.56 Å; nearest metal In at 3.06 Å", "from_the_defect_Å": 3.71, "in_the_perfect_film": "O at 2.10, 2.11, 2.11, 2.12 and 2.18 Å; nearest metal Ga at 3.09 Å", "moved_from_there_Å": 0.22, "s_electrons_gained_in_r²SCAN": 0.21, "in_the_perfect_film_in_r²SCAN": {"C_Q_MHz": 242, "η": 0.78}, "C_Q_MHz": {"r²SCAN": -316, "LAK": -329, "HSE06": -337}, "η": {"r²SCAN": 0.55, "LAK": 0.52, "HSE06": 0.54}}, {"nucleus": "¹¹⁵In of atom 13", "is": "a metal with a share of the trapped electrons", "neighbours": "O at 2.13, 2.16, 2.16 and 2.17 Å; nearest metal In at 3.06 Å", "from_the_defect_Å": 2.77, "in_the_perfect_film": "O at 2.07, 2.09, 2.10, 2.15 and 2.39 Å; nearest metal Ga at 3.22 Å", "moved_from_there_Å": 0.6, "s_electrons_gained_in_r²SCAN": 0.06, "in_the_perfect_film_in_r²SCAN": {"C_Q_MHz": 132, "η": 0.94}, "C_Q_MHz": {"r²SCAN": 151, "LAK": 152, "HSE06": 161}, "η": {"r²SCAN": 0.99, "LAK": 0.88, "HSE06": 0.93}}], "other_atoms_within_4_Å": {"columns": "the atom (and its neighbours), its distance from the defect in Å, C_Q in MHz in the perfect film in r²SCAN, the same here in r²SCAN, LAK and HSE06, and η here in r²SCAN", "rows": ["O 103 (Ga3) 2.09 5.02 4.29 4.06 4.39 0.28", "O 149 (InGa2) 2.26 4.81 5.25 4.92 5.44 0.58", "Ga 71 (5 O) 2.36 14.6 17.3 17.5 17.8 0.25", "O 77 (Ga3) 2.70 5.37 5.39 5.03 5.62 0.34", "Ga 38 (4 O) 2.87 -17.7 -21.3 -21.4 -22.5 0.51", "O 163 (Ga3) 2.96 5.77 5.93 5.53 6.16 0.30", "O 100 (In2Ga) 3.09 6.37 6.21 5.77 6.49 0.35", "Ga 39 (5 O) 3.10 15.2 15.7 15.9 16.2 0.50", "O 84 (InGa2) 3.29 5.31 5.23 4.87 5.44 0.34", "Ga 52 (4 O) 3.36 -13.2 -14.8 -14.8 -15.5 0.33", "In 16 (6 O) 3.40 217 323 319 336 0.52", "O 134 (InGa2) 3.42 5.64 5.75 5.41 5.92 0.43", "O 159 (In3Ga) 3.45 -1.41 2.06 1.93 2.16 0.90", "O 120 (Ga3) 3.49 6.06 6.09 5.79 6.27 0.50", "Ga 51 (4 O) 3.59 22.8 26.6 26.6 27.4 0.59", "Ga 49 (4 O) 3.74 -12.2 -11.3 -11.3 -11.7 0.52", "O 130 (Ga3) 3.78 5.39 5.40 5.02 5.62 0.51", "O 148 (In2Ga2) 3.81 -1.76 -2.09 -2.00 -2.21 0.21", "Ga 32 (5 O, was 4 O) 3.84 -28.1 -27.2 -27.7 -28.3 0.74", "Ga 63 (4 O) 3.87 -30.9 -31.0 -31.2 -32.3 0.79", "O 101 (In2Ga2) 3.92 1.70 1.75 1.63 1.85 0.87"]}, "run_times": ["r²SCAN ground state, with core levels and field gradients, in VASP, 2 runs (180 to 181 atoms): 640 to 738 s each on 16 vCPUs (AMD EPYC, Intel Xeon).", "LAK ground state, with core levels and field gradients, in VASP (181 atoms): 921 s on 16 vCPUs (AMD EPYC).", "HSE06 ground state, with core levels and field gradients, in VASP (181 atoms): 4,139 s on 16 vCPUs (AMD EPYC)."]}